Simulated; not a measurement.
{"formula": "YN", "space_group": "Fm-3m", "property": "the gap and the moments in a hybrid functional", "method": {"name": "a hybrid functional, starting from the crystal as relaxed in r²SCAN", "program": "dft", "settings": {"hybrid": "B3LYP"}, "run_in": "B3LYP", "as_run": ["The DFT code calculated the crystal as relaxed in r²SCAN, with no atom moved, in B3LYP, which has 20% exact exchange at every range, with parameters fitted to molecules."], "in_general": "Bands and any moments are made self-consistent in the hybrid from the ground state's magnetic order, with atoms held and without spin–orbit coupling. The less a crystal screens, the more exact exchange it needs. In our tests against 125 nonmagnetic solids' measured gaps, HSE06 was mostly nearer where PBE0 gave under 5 eV, which averaged 0.5 too wide. PBE0 was nearer above. Beyond 6.5 eV both fell short. The DFT code gives the levels and the moments, and our own scripts find the band edges among them."}, "notes": ["The DFT code calculated the crystal as relaxed in r²SCAN, with no atom moved, in B3LYP, which has 20% exact exchange at every range, with parameters fitted to molecules."], "values": {"band_gap_by_B3LYP_in_eV": 1.58}, "structure": {"cell": {"a": 4.896}, "sites": [["Y", "4a", 0, 0, 0], ["N", "4b", 0.5, 0.5, 0.5]], "relaxed_in": "r²SCAN", "starting_structure": "a measured one from the Crystallography Open Database"}, "notes_on_the_results": {"notes": ["Band gap (B3LYP): 1.58 eV, indirect, from Γ to X. The least direct gap is 2.02 eV, at X. r²SCAN's own gap is 0.58 eV, and its least direct gap is 0.98 eV."]}, "run_times": {"this_calculation": ["B3LYP single point (2 atoms, 8×8×8 k-mesh): 2 s on 16 vCPUs (AMD EPYC)."]}}